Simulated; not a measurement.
{"formula": "C8H18N2O12Se2V2", "space_group": "P-1", "property": "orbital make-up of the electronic states", "method": {"name": "r²SCAN+U+rVV10 (U = 1 eV on V), with Löwdin's projections of the states", "program": "our DFT code", "known_error": "In our tests on eleven compounds of Cr to Ni, VASP's U, which acts on other orbitals than our DFT code's, gave the d states 1 to 9 points more of the valence edge, in one made the lowest empty state another band's, and moved the d states' centre up by up to 0.4 eV and the anion's p down by up to 0.6 in the five where those were compared, while another choice of orbitals often changes a share by 10 to 60% of itself."}, "notes": ["Our DFT code projects the states on free atoms' orbitals, made orthogonal by Löwdin's method, and our own script averages over energy, so counts and shares are approximate.", "A shell's centre is the mean energy of the middle 80% of its filled states, over all its element's atoms, and its marks are the means around their 10% and 90% points. Its count includes its share of the bonds, so a formally empty shell has one too.", "What a shell has below the lowest energy that is counted, as in the 2s bands of N, O and F, is left out, so its count can be short.", "Energies are from the valence-band top, and states are counted down to −12 eV. A shell may have gaps between its marks, so its centre is a mean and needn't be a level. Weight in a distant band can pull a mark far out, and the centre too.", "The U lowers the filled states of the shell that it acts on and raises the empty ones, so these figures depend on its size.", "The shares of the highest filled and the lowest empty state are means over any states that are degenerate with them. Those within 0.3 eV can differ, since a flatter band nearby can outweigh that state.", "The rest of the states lies in shells that aren't named, such as most elements' outer s, or in no orbital, as between the atoms. Most metals' empty p shells aren't projected on, so their neighbours' counts and shares take in part of that weight.", "These states are calculated without spin–orbit coupling, which would split Se 4p.", "The remaining notes are on the crystal's structure and ground state.", "r²SCAN+U+rVV10 can choose the wrong magnetic order, or give one to a crystal that really has none.", "A U can give moments to a compound with one d electron that really has none, as it does the metal SrVO₃, and VO₂, whose ions really pair."], "caution": "The crystal's structure or ground state is in some doubt; see the notes after the results.", "values": {"filled_shells": {"N 2p": {"electrons_per_atom": 2.7, "centre_eV": -7.28, "lower_mark_eV": -10.0, "upper_mark_eV": -4.3}, "H 1s": {"electrons_per_atom": 0.6, "centre_eV": -6.02, "lower_mark_eV": -9.3, "upper_mark_eV": -4.4}, "V 3d": {"electrons_per_atom": 3.0, "centre_eV": -3.04, "lower_mark_eV": -6.3, "upper_mark_eV": 0.0}, "C 2p": {"electrons_per_atom": 2.7, "centre_eV": -6.19, "lower_mark_eV": -9.2, "upper_mark_eV": -4.2}, "O 2p": {"electrons_per_atom": 4.7, "centre_eV": -3.95, "lower_mark_eV": -7.5, "upper_mark_eV": -2.0}, "Se 4p": {"electrons_per_atom": 2.1, "centre_eV": -5.95, "lower_mark_eV": -7.3, "upper_mark_eV": -2.3}}, "shares_within_0.3_eV_of_the_valence_band_top_percent": {"V 3d": 73, "O 2p": 21, "Se 4p": 3, "C 2p": 1, "the rest": 2}, "shares_within_0.3_eV_of_the_conduction_band_bottom_percent": {"V 3d": 48, "O 2p": 31, "C 2p": 14, "Se 4p": 2, "H 1s": 1, "the rest": 4}, "shares_of_the_highest_filled_state_percent": {"V 3d": 71, "O 2p": 23, "Se 4p": 3, "C 2p": 1, "the rest": 2}, "shares_of_the_lowest_empty_state_percent": {"V 3d": 39, "O 2p": 32, "C 2p": 20, "Se 4p": 4, "H 1s": 1, "the rest": 4}}, "structure": {"cell": {"a": 6.26, "b": 8.303, "c": 9.215, "alpha": 91.53, "beta": 105.66, "gamma": 107.88}, "sites": [["N", "2i", 0.0326, 0.0472, 0.2085], ["H", "2i", 0.0355, 0.8412, 0.0723], ["H", "2i", 0.0328, 0.1726, 0.1947], ["H", "2i", 0.18, 0.1783, 0.7375], ["H", "2i", 0.2264, 0.9854, 0.6808], ["H", "2i", 0.2622, 0.0388, 0.0827], ["H", "2i", 0.1932, 0.1217, 0.4414], ["H", "2i", 0.2373, 0.9365, 0.3684], ["H", "2i", 0.3356, 0.074, 0.8744], ["H", "2i", 0.3918, 0.1458, 0.331], ["V", "2i", 0.2496, 0.604, 0.8093], ["C", "2i", 0.0537, 0.5926, 0.4863], ["C", "2i", 0.0763, 0.9789, 0.0715], ["C", "2i", 0.1953, 0.0562, 0.7696], ["C", "2i", 0.2296, 0.0635, 0.3474], ["O", "2i", -0.0039, 0.6279, 0.3539], ["O", "2i", 0.0671, 0.3777, 0.1979], ["O", "2i", 0.1925, 0.6943, 0.6011], ["O", "2i", 0.227, 0.4454, 0.9648], ["O", "2i", 0.3979, 0.785, 0.9093], ["O", "2i", 0.4883, 0.5283, 0.7533], ["Se", "2i", 0.2823, 0.5289, 0.1482]], "relaxed_in": "r²SCAN+U+rVV10 (U = 1 eV on V)", "starting_structure": "a measured one from the Crystallography Open Database"}, "ground_state": {"method": "r²SCAN+U+rVV10", "program": "our DFT code", "energy_above_hull_meV_per_atom": 220, "magnetic_order": "antiferromagnetic"}, "notes_on_the_results": {"notes": ["The remaining notes are on the crystal's structure and ground state.", "The electrons with a U may settle in several states, and this is the lowest that a search found in this cell."]}, "run_times": {"this_property": ["Our DFT code, r²SCAN+U+rVV10 single point with density of states (44 atoms, 60 k-points, 490-point k-mesh for the density of states, spin-polarised): 8.5 min on 16 vCPUs (AMD EPYC)."]}}